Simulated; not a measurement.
{"formula": "NiSnF6", "space_group": "R-3", "property": "effective masses", "method": {"name": "r²SCAN+U without spin–orbit coupling or phonons, as the bare bands' conductivity masses, averaged over each edge's carriers at 300 K", "program": "The DFT code and BoltzTraP2 26.3.1"}, "notes": ["A carrier's mass is the harmonic mean over directions.", "The distance to the next band is the least at one k-point, among the states within 0.1 eV of the edge.", "The moments are held in their order, which a real crystal may have lost at 300 K. Another order, even of nearly the same energy, can halve or double a heavy mass.", "Values are capped at 50 mₑ. A heavier mass is only rough, and the interpolation's noise can make it far too light.", "These masses can depend strongly on the U, and with the same U two codes differed by a quarter in one of our tests. Real carriers in such a crystal may hop as small polarons, which are left out.", "The remaining notes are on the crystal's structure and ground state.", "In our tests on five chlorides and bromides, the gap in r²SCAN with a U was up to 1.5 eV too narrow. We have tested no fluoride, whose gap may be several eV too narrow.", "r²SCAN+U can choose the wrong magnetic order, or give one to a crystal that really has none."], "caution": "Some of these results are doubtful; see the notes after them.", "values": {"electron_mass_mₑ": 0.61, "electron_masses_by_direction_mₑ": {"in the ab plane": 0.62, "along c": 0.58}, "electron_density_of_states_mass_mₑ": 0.6, "effective_density_of_conduction_states_at_300_K_per_cm3": 1.2e+19, "distance_to_the_next_conduction_band_of_its_spin_eV": 0.98, "hole_mass_mₑ": "over 50", "hole_masses_by_direction_mₑ": {"in the ab plane": 48, "along c": "over 50"}, "hole_density_of_states_mass_mₑ": 35, "effective_density_of_valence_states_at_300_K_per_cm3": 5.2e+21, "distance_to_the_next_valence_band_of_its_spin_eV": 0.0}, "structure": {"cell": {"a": 5.085, "c": 13.86}, "sites": [["Ni", "3a", 0, 0, 0], ["Sn", "3b", 0, 0, 0.5], ["F", "18f", 0.002, 0.3673, 0.2492]], "relaxed_in": "r²SCAN+U (U = 2.4 eV on Ni)", "starting_structure": "a calculated one from the Materials Project"}, "ground_state": {"method": "r²SCAN+U", "program": "dft", "energy_above_hull_meV_per_atom": 0, "magnetic_order": "antiferromagnetic"}, "notes_on_the_results": {"notes": ["Holes: 48.3 mₑ in the ab plane and 140 along c, with a harmonic mean of 62. Their density-of-states mass, with all bands and valleys, is 35.0 mₑ. At the edge's own wavevector, the next band of its spin lies 0.04 eV lower. Among the states within 0.1 eV of the edge, that vertical distance falls to zero.", "The magnetic cell is twice as large as the crystal's primitive cell. That folds the bands, so the next band can be the same one, brought from another wavevector."], "on_the_method": {"known_error": "We have no test on magnets or on bands as narrow as its holes', whose masses depend strongly on the functional and the U, and whose real carriers often hop as small polarons."}}, "run_times": {"this_property": ["r²SCAN+U single point with band energies, 5 runs (16 atoms, 256 k-points, spin-polarised): from 11 s (bands at 86 k-points) to 25 s (bands at 320 k-points) on 16 vCPUs, summing to 89 s.", "BoltzTraP2, band interpolation and Boltzmann transport (16 atoms, 12 bands, 182 irreducible k-points): 7 s on 4 vCPUs (Intel Xeon).", "Together these used 24 vCPU-minutes."]}}